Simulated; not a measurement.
{"formula": "BiPdTe", "space_group": "P2_13", "property": "surface energy and work function", "of": {"face": "(1 1 0)", "termination": "Bi, with BiPd2Te at 1.13 Å beneath it as cut"}, "method": {"name": "r²SCAN+rVV10 on a slab", "program": "dft", "known_error": "In our r²SCAN tests, work functions were 0.2 eV too low on average and up to 0.7 (37 faces of 16 crystals), and five elements' mean surface energies within 21% of measurement; compounds' are untested."}, "notes": ["The surface stress is rough: in our test on one face of a metal, it went from 0.8 to 1.9 N/m with the mesh and the thickness.", "The cut parts a slightly buckled plane of atoms, and a face that ends in the whole plane can have very different values.", "The cut breaks 6.3 Bi–Pd (2.78 Å), 3.2 Bi–Te (2.98 Å) and 3.2 Pd–Te (2.75 Å) bonds per nm², besides 12.6 Bi–Te (3.69 to 3.75 Å) contacts, for the two new faces together.", "The slab is bare and stoichiometric. A learned potential (PET-OMat) chose its cut and starting positions, from which r²SCAN+rVV10 relaxed it. A reconstruction may have been missed, and no other thickness was tried.", "The values leave out spin–orbit coupling."], "structure": {"cell": {"a": 6.688}, "sites": [["Bi", "4a", 0.3688, 0.3688, 0.3688], ["Pd", "4a", 0.0038, 0.0038, 0.0038], ["Te", "4a", 0.626, 0.626, 0.626]], "relaxed_in": "r²SCAN+rVV10", "starting_structure": "a calculated one from the Materials Project", "slab": {"atoms": 36, "thickness_A": 14.2, "surface_cell": {"a": 6.69, "b": 9.46, "gamma": 90.0}}}, "values": {"surface_energy_J_per_m2": 0.84, "work_function_eV": 4.34, "tensile_surface_stress_averaged_over_directions_N_per_m": 0.5, "outer_atoms_move_out_from_slab_middle_A": {"Bi": -0.22}}, "ground_state": {"method": "r²SCAN+rVV10", "program": "dft", "energy_above_hull_meV_per_atom": 0, "magnetic_order": "none"}, "notes_on_the_results": {"notes": ["Another cut of this face gives 0.86 J/m²."]}, "run_times": {"this_property": ["The learned potential PET-OMat, first guess at the structure, which DFT may not use (12 atoms): 11 s on 4 vCPUs (AMD EPYC).", "The learned potential PET-OMat, screening and relaxations of candidate slabs, 3 runs (at most 112 atoms): from 1.9 min (1 face) to 5.0 min (7 faces) on 16 vCPUs (AMD EPYC), summing to 9.1 min.", "r²SCAN+rVV10 relaxation in a fixed cell, 7 runs (cell with vacuum): from 47 s (36 atoms, 16 k-points, 5 steps) to 7.6 min (72 atoms, 12 k-points, 8 steps) on 16 vCPUs (AMD EPYC), summing to 22 min.", "r²SCAN+rVV10 single point, 11 runs: from 32 s (12 atoms, 810 k-points) to 4.9 min (72 atoms, 24 k-points, cell with vacuum) on 16 vCPUs (AMD EPYC), summing to 21 min.", "Together these used 14 vCPU-hours.", "These runs were for 7 cuts of its faces together."]}}